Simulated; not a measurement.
{"title": "Selective deposition: Hf(NMe₂)₄ [tetrakis(dimethylamido)hafnium] on a layer of the inhibitor IMe [1,3-dimethylimidazol-2-ylidene] on amorphous SiO₂ with 4.1 OH per nm²", "layer": {"each_molecule_binds_by": "IMe + H* → C₅H₉N₂*", "molecules_in_the_full_cell": 1, "molecules_per_nm2": 0.7, "note": "The layer is taken as given here, whether or not it would form and last at a process's temperature."}, "notation": "A star marks what is bound to the surface, and an inhibitor's group is written as its formula in square brackets.", "series": [{"series": "Selective deposition: Hf(NMe₂)₄ [tetrakis(dimethylamido)hafnium] on a layer of IMe [1,3-dimethylimidazol-2-ylidene] on each surface", "what_changes": "the surface"}, {"series": "Selective deposition: each precursor on a layer of IMe [1,3-dimethylimidazol-2-ylidene] on amorphous SiO₂ with 4.1 OH per nm²", "what_changes": "the precursor"}, {"series": "Selective deposition: Hf(NMe₂)₄ [tetrakis(dimethylamido)hafnium] on a layer of each inhibitor on amorphous SiO₂ with 4.1 OH per nm²", "what_changes": "the inhibitor"}], "method": {"slab": "The slab was cut from a glass that the learned potential PET-MAD-S 1.6 quenched from the melt, and that r²SCAN+rVV10 relaxed to zero stress. Its lower part is held, and the cut bonds there are capped with H or OH. That potential chose which silanols to condense, and annealed the top, and r²SCAN+rVV10 then chose among several forms. Learned potentials proposed the layer's packing. For this record DFT relaxed all but the 34 held atoms of the slab's 116 (Si₂₉C₅H₂₀N₂O₆₀), in a periodic cell of 12.05 by 12.04 Å at 91° (1.45 nm²) that is 30 Å high.", "dft": "Plane-wave PAW DFT, with a cutoff of 540 eV (around which the plane waves fade out), the Γ point alone, Gaussian smearing of 0.01 eV and a dipole correction. Each gas is one molecule in a box, at the same cutoff. Structures were converged on r²SCAN+rVV10's own forces, to 0.05 eV/Å, or at worst 0.1, unless a doubt says otherwise, by our optimiser, in which a learned potential only chooses the next point. Each energy is then a single point with a search for lower electronic states, magnetic ones included. The values in HSE06-D3(BJ), optB88-vdW, rev-vdW-DF2 and ωB97M-V are such single points on r²SCAN+rVV10's structures, and not those methods' own minima or saddles.", "search": "The structures were proposed by the potential PET-MAD (PET-MAD-S 1.6, learned from r²SCAN without spin), with D3(BJ) added. For binding, the whole precursor was dropped on the layer from up to 32 starts, and the lowest were briefly annealed with the layer. A reaction's own start counts as bound too, unless the potential's way in to it has a hump that would hinder it. A lower start behind such a hump is noted, or listed as a reaction if it binds by over 1.8 eV. Each search's energies count from the lowest, in DFT, of a few forms of the layer alone, among them any lower one that it had itself made. These reactions were searched, unless a note says otherwise: up to three sorts with the face itself, at the roomiest places that the layer leaves, and the likeliest of a few sorts of attack on the inhibitor. For each, the precursor was lowered into the layer from up to 32 starts, held with its bonds half made, and annealed. The lowest structures were climbed to saddles, or scanned along those bonds. Where the top was low, the precursor was also drawn back out by stages, to look for a higher point on its way in. DFT then converged the best path's top and its products, but didn't follow the path between them. A saddle has a negative curvature in DFT along the reacting bonds, and may have soft unstable motions besides. Where none was reached, the top is a structure that springs held, without the springs' energy, which can lie above or below the true saddle. Where the way in has a top too, the values are for the one whose free energy at 500 K is estimated to be higher, and each rate takes whichever is higher by its own method and temperature. A second learned potential also annealed some of the best structures, and its structure is used where DFT found that clearly lower. A lower pose or path, or another reaction altogether, may exist.", "states": "All of these are r²SCAN+rVV10's, unless a key names another method. An atom's number is its place in the cell, and a bonded neighbour is any atom within about 1.3 times the sum of the covalent radii, which at a saddle can be a mere contact. Energies count from the surface before the step, with any arriving gas far away. A slab's gap and edges are those of the whole thin slab at its k-points, surface states and underside included, so they aren't the material's own. The dipole is the whole cell's, and is positive where its positive end is on top. The room above a site is the mean distance to the inhibitors' nearest heavy atom from points 1.5, 3 and 4.5 Å above it, each counted up to 6 Å. Positions are those of the precursor and the atoms that hold it, with the vacuum along +z.", "rates": "Rates are by transition-state theory, from each named method's energies on r²SCAN+rVV10's structures, with a value for each temperature. The spread is the range of the methods' logarithms. rev-vdW-DF2 and optB88-vdW are close kin, so their agreement shows little. Gases are ideal, with their translation, rigid rotation, symmetry number and spin. Estimated vibrations come from a rule of ours, which turns a gas's rigid motions into soft vibrations and is fitted to calculated ones, so their prefactors are only typical ones. On 919 calculated states, most of them outside that fit, it misses the free energy's thermal part by 12% on average (about 13-fold in a rate at 280 °C), and by far more with bulky ligands, so it's shifted to match a like calculated state where there is one. For a bulky precursor that is bonded or reacting on an insulator's layer, that shift instead comes from fits of ours to how tightly its structure is held, made on about 4,000 calculated states. With each face left out in turn, they miss those states' thermal part by 5% on average (about threefold in a rate at 250 °C). They're less sure in the most crowded states, and at a top that is no saddle. Every site is taken to cover 0.2 nm², to match the calculated one, to ignore its neighbours and to trap each molecule that strikes it while it's empty. Desorption follows from that by detailed balance. “At once” marks a constant over kT/h, about 10¹³ s⁻¹, where this theory fails and no spread is given. A reaction's rate is how fast an unreacted site is converted for good, if that were its only reaction. A product can fall back until its by-product leaves, or until a further step uses it up, which is assumed to take a second. Only the time that a site spends unreacted is counted, so a rate can exceed that step's. The rate includes the wait for a molecule, so it can't exceed the collisions, and methods that all reach that limit may still differ on the barrier. Tunnelling, other conformers and a weakly bound molecule's free gliding are left out, so the spread isn't the whole error. These are single steps on an ideal face, and not rates of growth."}, "known_errors": ["This method's transition states missed our check against measurements: r²SCAN+rVV10 put 18 of 19, mostly of small molecules on silicon and metals, lower against the gas than experiments do, and was off by 0.38 eV on average (76% of their mean size, or 3.7 decades in a rate at 250 °C), and rev-vdW-DF2 by 0.30 eV (59%). A second check judged r²SCAN+rVV10's mean errors by pass marks that we fixed beforehand. Its measurements are mostly of small molecules, and its desorptions mostly of weakly bound ones, near 200 K. The 55 free-energy barriers to desorption from metals were 22% off, mostly too high, which passes, but is no better than guessing one value for all (rev-vdW-DF2 was 30% off, mostly too low, and misses). Without Au and Ag r²SCAN+rVV10's error is 32%, which would miss. The 31 on bare oxides and graphite were 18% off, which passes (rev-vdW-DF2 was 29% off, and misses). The 20 prefactors of desorption were 1.5 decades off, mostly too high, which only just passes, but is no better than guessing one value for all. The 16 free-energy barriers to a first reaction on metals were 26% off, mostly too low, which misses (rev-vdW-DF2 was 26% off, mostly too low, and misses). The 14 free-energy barriers to a layer's decomposition on metals were 51% off, mostly too high, which misses, and is no better than guessing one value for all (rev-vdW-DF2 was 50% off, and misses). The worst was four times too high, in a perfect layer that left its fragments no free site, and 3 more layers gave no value. The 10 chances that a precursor reacts at a collision were 4.2 decades off, too high in 8, which misses, and is no better than guessing one value for all (rev-vdW-DF2 was 4.0 decades off, too high in 8, and misses). About half of those references are our estimates from the dose that saturates a face, whereas the calculation is for its best site. The 12 chances that H₂ or CH₄ reacts at a collision with a metal were 1.6 decades off, too high in 12, which passes (rev-vdW-DF2 was 1.0 decades off, too high in 10, and passes). The 43 full layers' densities were 27% off, which misses. On metals the outcome was right for 42 of 43 molecules that react on heating, and 18 of 27 that leave whole, which misses. Another 5 of its slowest cases hadn't ended. No rate was checked for a precursor of Mo, Ru or Hf, on a native oxide, or for any precursor on a layer.", "The layer is one packing in a small periodic cell, on an ideal slab, and a missing molecule repeats in every cell. A real layer has a range of gaps, and boundaries and dirt, and can spread aside to make room. A co-reactant can also change it, as by hydrolysing a silane's remaining ligands. So these numbers don't say whether a real film grows. No barrier in a layer has been checked against a measurement.", "Forty cases on layers were searched again, from another seed and with twice the effort. In r²SCAN+rVV10, 76 bound states moved by 0.06 eV on average (5% of the binding), and three were lower by 0.2 to 0.9 eV. 126 reactions' tops moved by 0.15 eV (13% of their mean distance from the gas's level): 12 were lower by 0.2 to 1.3 eV, and 14 higher by 0.2 to 1.0. So the fastest rate at 250 °C moved over a hundredfold on 17 of 75 faces. Both searches share their potentials and their rules for sites, and can miss the same path.", "Outside the rates, energies are electronic ones, extrapolated to no smearing, with no zero-point, thermal or entropy terms and no spin–orbit coupling. They hold for this slab and coverage, and the slab's size wasn't varied for this case.", "These are calculated steps on ideal slabs, and no forecast of whether or where a film grows, even where the methods agree. A rule that we built on such steps called 22 of 50 published cases of selective deposition rightly (44%), where always saying “no selectivity” gets 25.", "The SiO₂ slab isn't in its lowest form. The values here count from the slab as it was prepared, unless they say otherwise."], "doubts": ["This is one patch of 1.5 nm² of one glass, whose sites differ from each other and from other patches'. It has strained small rings, and hollows about 5 Å deep."], "on_the_full_layer": {"the_layer_alone": {"room_above_the_roomiest_site_Å": 6.0, "gap_eV": {"r²SCAN+rVV10": 4.65, "HSE06-D3(BJ)": 5.95}, "band_edges_from_the_vacuum_eV": {"r²SCAN+rVV10": {"highest_filled": -6.53, "lowest_empty": -1.88}, "HSE06-D3(BJ)": {"highest_filled": -7.39, "lowest_empty": -1.44}}, "dipole_e_Å": -0.08}, "binding": {"doubts": ["Some of these results are doubtful; see the notes after them."], "value": {"quantity": "adsorption energy of the whole precursor, which is negative where it binds", "eV": {"r²SCAN+rVV10": -1.41, "HSE06-D3(BJ)": -1.32, "optB88-vdW": -1.47, "rev-vdW-DF2": -1.14, "ωB97M-V": -1.47}, "agreement": "The slab's 5 methods with dispersion agree on the sign, and span 0.33 eV, or 23% of r²SCAN+rVV10's value."}, "held_by": "bonding of its Hf to the face's O and hydrogen bonding of its N to the face's H", "shortest_distances_Å": {"its N to the face's H": 1.58, "its Hf to the face's O": 2.26}, "height_of_its_Hf_above_the_undisturbed_layer's_highest_heavy_atom_Å": 0.9, "bader_charge_of_the_bound_molecule_e": 0.06, "changes_among_the_surface's_own_bonds": "O98–H99 parted", "notes_on_the_results": {"doubts": ["A proton of the surface has already moved in the bound state, from which no path was searched, so a barrier from it is an upper limit, and a rate that waits on it a lower one."]}}, "reactions": [{"sort": "exchange of its NMe₂ with the face's O–H", "equation": "O–H* + Hf(NMe₂)₄ → O–Hf(NMe₂)₃* + HNMe₂"}], "not_searched": ["No attack on the inhibitor was searched, since none of the usual sorts suits it and this precursor."], "rates": {"celsius": [150, 250, 350], "gas_pressure_Pa": 10, "log10_collisions_with_a_site_per_second": [4.1, 4.1, 4.0], "the_whole_molecule": {"vibrations": "estimated", "entropy_of_adsorption_J_per_mol_K_at_250_C_and_1_bar": -264, "desorption": {"log10_prefactor_per_second_at_250_C": 21.7, "arrhenius_activation_energy_eV_at_250_C": {"r²SCAN+rVV10": 1.31, "rev-vdW-DF2": 1.03, "optB88-vdW": 1.37, "HSE06-D3(BJ)": 1.21, "ωB97M-V": 1.36}, "log10_rate_constant_per_second": {"r²SCAN+rVV10": [6.0, 9.1, 11.1], "rev-vdW-DF2": [9.4, 11.7, "at once"], "optB88-vdW": [5.3, 8.5, 10.6], "HSE06-D3(BJ)": [7.2, 10.0, 11.8], "ωB97M-V": [5.4, 8.5, 10.6], "spread": [4.1, 3.2, null]}}, "log10_share_of_sites_taken_if_it_did_not_react": {"r²SCAN+rVV10": [-1.9, -5.0, -7.0], "rev-vdW-DF2": [-5.2, -7.7, -9.3], "optB88-vdW": [-1.2, -4.4, -6.5], "HSE06-D3(BJ)": [-3.1, -5.9, -7.8], "ωB97M-V": [-1.3, -4.5, -6.6], "spread": [4.0, 3.3, 2.8]}}, "reactions": [{"equation": "O–H* + Hf(NMe₂)₄ → O–Hf(NMe₂)₃* + HNMe₂"}]}}, "run_times": ["annealing of the layer with the learned potential PET-MAD and D3(BJ) (116 atoms): 482 s on 16 vCPUs (Intel Xeon).", "search for the precursor's poses on the layer with the learned potential PET-MAD and D3(BJ) (153 atoms): 1,065 s on 16 vCPUs (AMD EPYC).", "search for the precursor's reaction in the layer with the learned potential PET-MAD and D3(BJ) (153 atoms): 2,448 s on 16 vCPUs (Intel Xeon).", "r²SCAN+rVV10 relaxation of a molecule in the DFT code, with the learned potential PET-MAD choosing the steps (37 atoms): 101 s on 16 vCPUs (AMD EPYC).", "r²SCAN+rVV10 single point of a molecule in the DFT code, with a search for lower electronic states (37 atoms): 54 s on 16 vCPUs (AMD EPYC).", "r²SCAN+rVV10 relaxation, with the learned potential PET-MAD choosing the steps, 7 runs (116 to 153 atoms): 20 to 178 s each on 16 vCPUs (AMD EPYC, Intel Xeon).", "anneals by molecular dynamics, and relaxations with a learned potential, and not DFT, 2 runs (153 atoms): 204 to 223 s each on one shared H100.", "r²SCAN+rVV10 single point, with a search for lower electronic states, 5 runs (116 to 153 atoms): 62 to 193 s each on 16 vCPUs (AMD EPYC, Intel Xeon).", "r²SCAN+rVV10 search for a saddle in the DFT code, with the learned potential PET-MAD choosing the steps, 2 runs (153 atoms): 453 to 459 s each on 16 vCPUs (AMD EPYC).", "r²SCAN+rVV10 relaxation of a molecule in the DFT code, with the learned potential PET-MAD choosing the steps (10 atoms): 20 s on 8 vCPUs (AMD EPYC).", "r²SCAN+rVV10 single point of a molecule in the DFT code, with a search for lower electronic states (10 atoms): 21 s on 8 vCPUs (AMD EPYC).", "rev-vdW-DF2 single point, with a search for lower electronic states (116 atoms): 72 s on 16 vCPUs (AMD EPYC).", "optB88-vdW single point, with a search for lower electronic states (116 atoms): 177 s on 16 vCPUs (Intel Xeon).", "HSE06-D3(BJ) single point, with a search for lower electronic states (116 atoms): 244 s on 16 vCPUs (AMD EPYC).", "ωB97M-V single point, with a search for lower electronic states (116 atoms): 1,568 s on 16 vCPUs (Intel Xeon).", "rev-vdW-DF2 single point of a molecule in the DFT code, with a search for lower electronic states (37 atoms): 31 s on 16 vCPUs (AMD EPYC).", "optB88-vdW single point of a molecule in the DFT code, with a search for lower electronic states (37 atoms): 23 s on 16 vCPUs (AMD EPYC).", "HSE06-D3(BJ) single point of a molecule in the DFT code, with a search for lower electronic states (37 atoms): 22 s on one H200.", "ωB97M-V single point of a molecule in the DFT code, with a search for lower electronic states (37 atoms): 55 s on one H200.", "rev-vdW-DF2 single point of a molecule in the DFT code, with a search for lower electronic states (10 atoms): 14 s on 8 vCPUs (AMD EPYC).", "optB88-vdW single point of a molecule in the DFT code, with a search for lower electronic states (10 atoms): 15 s on 8 vCPUs (AMD EPYC).", "HSE06-D3(BJ) single point of a molecule in the DFT code, with a search for lower electronic states (10 atoms): 18 s on 8 vCPUs (AMD EPYC).", "ωB97M-V single point of a molecule in the DFT code, with a search for lower electronic states (10 atoms): 42 s on 8 vCPUs (AMD EPYC).", "rev-vdW-DF2 single points on 4 structures in the DFT code, with a search for lower electronic states (153 atoms): 466 s on 16 vCPUs (Intel Xeon).", "optB88-vdW single points on 4 structures in the DFT code, with a search for lower electronic states (153 atoms): 199 s on 16 vCPUs (AMD EPYC).", "HSE06-D3(BJ) single points on 4 structures in the DFT code, with a search for lower electronic states (153 atoms): 870 s on 16 vCPUs (AMD EPYC).", "a run of the DFT code that needed more memory (153 atoms): 1,495 s on 16 vCPUs (Intel Xeon).", "ωB97M-V single points on 4 structures in the DFT code, with a search for lower electronic states (153 atoms): 2,515 s on 32 vCPUs (Intel Xeon)."]}